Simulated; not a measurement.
{"material": "amorphous Ta₇₁Zr₂₉ oxide", "nominal_atomic_percent": {"O": 70.19, "Ta": 21.16, "Zr": 8.64}, "how_its_cells_were_made": "The learned potential PET-MAD-S 1.6 cooled 6 melts of about 104 atoms (starting temperature 4200 to 4500 K) at 92 to 99 K/ps, with its pressure corrected to DFT's, to 45% of their starting temperature, and then to 300 K in a few ps. VASP, in r²SCAN+rVV10 without spin, then relaxed each glass's atoms and volume at 0 K. Springs kept the hot anions from pairing. So fast a quench leaves more disorder than a real glass has, and the composition may really crystallise or unmix.", "cell": "Number 2 of 6. One cell's values scatter about the glass's.", "atoms_in_the_cell": {"O": 73, "Ta": 22, "Zr": 9}, "structure": {"method": "A learned potential's quench, last relaxed in r²SCAN+rVV10 by our DFT code.", "cubic_cell_side_angstrom": 11.131, "positions_angstrom": {"O": [[4.29, 8.04, 4.73], [5.81, 7.47, 10.8], [8.84, 0.78, 0.54], [8.98, 7.08, 11.05], [6.94, 5.0, 8.12], [2.32, 10.91, 1.8], [1.86, 5.32, 8.68], [2.45, 8.85, 3.33], [9.48, 3.87, 7.27], [2.27, 3.42, 10.77], [7.76, 11.04, 2.86], [8.61, 6.59, 5.29], [1.62, 4.26, 1.86], [6.89, 3.88, 2.85], [4.54, 10.81, 3.15], [5.07, 6.85, 7.2], [10.6, 6.49, 7.4], [0.51, 6.57, 5.05], [1.13, 3.8, 6.75], [2.91, 8.63, 0.29], [3.37, 0.04, 10.85], [10.92, 3.19, 0.77], [6.71, 8.87, 3.65], [5.24, 2.87, 9.72], [3.84, 4.21, 3.64], [7.08, 4.88, 10.87], [8.02, 9.69, 10.3], [6.19, 6.14, 4.69], [0.34, 0.89, 2.96], [0.08, 3.38, 9.43], [3.75, 4.28, 7.24], [8.12, 10.85, 7.45], [3.31, 2.17, 5.61], [7.65, 1.2, 5.14], [9.16, 9.75, 5.16], [7.61, 4.09, 5.43], [8.74, 8.94, 1.58], [2.57, 1.82, 8.45], [5.88, 10.27, 0.84], [8.48, 2.84, 9.94], [5.38, 9.59, 8.49], [10.76, 5.71, 9.75], [1.72, 10.09, 9.23], [3.26, 7.77, 8.99], [10.33, 7.41, 3.12], [2.7, 8.07, 6.66], [0.81, 0.03, 6.76], [2.39, 0.15, 4.46], [6.82, 8.52, 6.5], [0.63, 9.08, 4.93], [4.25, 5.54, 9.47], [3.43, 2.0, 2.03], [2.87, 5.87, 5.7], [7.25, 6.46, 2.31], [10.2, 8.99, 7.53], [1.18, 3.9, 4.25], [3.62, 10.76, 6.68], [4.51, 6.9, 2.01], [9.87, 1.49, 6.34], [10.29, 0.49, 8.97], [4.71, 4.36, 1.22], [9.55, 4.67, 3.36], [7.08, 2.34, 7.74], [0.4, 9.45, 1.7], [0.7, 0.74, 0.09], [8.11, 7.42, 8.44], [5.33, 1.98, 4.14], [0.01, 6.07, 1.16], [2.22, 6.39, 3.25], [5.69, 10.56, 5.49], [0.05, 8.54, 10.61], [5.75, 1.65, 1.3], [2.53, 5.98, 0.3]], "Ta": [[3.28, 6.23, 7.64], [0.79, 4.63, 11.0], [11.07, 4.61, 7.93], [7.26, 6.54, 0.41], [10.34, 7.95, 1.32], [3.29, 5.28, 2.07], [4.36, 0.25, 1.31], [2.59, 3.88, 5.46], [1.64, 10.03, 0.05], [1.19, 10.33, 3.45], [5.57, 7.48, 3.52], [8.26, 2.54, 6.35], [2.16, 7.67, 4.8], [5.23, 2.99, 2.52], [7.78, 10.46, 0.95], [7.52, 10.5, 4.59], [2.24, 0.12, 7.88], [4.23, 0.58, 4.82], [6.91, 3.57, 9.29], [10.02, 10.99, 7.29], [3.87, 7.14, 10.59], [7.85, 5.14, 3.86]], "Zr": [[7.3, 9.38, 8.48], [10.16, 7.86, 5.65], [10.07, 7.53, 9.13], [10.1, 1.83, 10.5], [4.77, 8.96, 6.72], [0.28, 5.45, 3.22], [7.07, 6.48, 6.79], [3.44, 3.53, 9.15], [1.4, 1.91, 1.64]]}}, "density": {"method": "The volume that VASP's r²SCAN+rVV10 gave after the learned potential's quench.", "known_error": "It was 4% from the measured density (root mean square) in 45 oxide glasses and dense films.", "g_per_cm3": 7.19}, "thermal_conductivity": {"method": "Calculated by the harmonic theory of Allen and Feldman, in r²SCAN+rVV10 without spin, by our plane-wave PAW DFT code. That relaxed the cell's atoms again at its volume, to 0.003 eV/Å, and found its force constants by perturbation theory, at 500 eV and Γ. They were interpolated to 4×4×4 wavevectors, with the long-ranged forces of the Born charges. A mode's diffusivity sums its couplings to the others by the heat flux, and we gave that sum's delta function a Gaussian's standard deviation of 1.1 meV, which is four spacings of the lower half of the modes. The modes have Bose–Einstein statistics, and the structure is frozen at every temperature. Anharmonicity, the long free paths of sound waves, any electrons' heat and a film's interfaces are left out.", "known_error": "It usually reads low, and it failed its check on films. For about 55 bulk oxide glasses at room temperature, it gave a median 0.8 of the measured value, and 0.65 to 1.1 for eight in ten. About a quarter of those were measured as diffusivities, which we multiplied by our own heat capacities. For 19 oxide and nitride films the median was 0.8 too, but that range was 0.5 to 1.6, and it predicted the changes between one laboratory's films no better than assuming none. In–Zn and In–Ga–Zn oxides read 0.45 to 0.75, and no oxide of Hf or Zr could be checked. Other temperatures are nearly unchecked, and the cold values can be much lower still, as Si₃N₄'s was at 100 K.", "at_300_k_w_per_m_k": 0.751, "along_x_y_and_z_at_300_k_w_per_m_k": [0.714, 0.777, 0.761], "by_temperature_w_per_m_k": {"100 K": 0.383, "150 K": 0.522, "200 K": 0.623, "250 K": 0.697, "300 K": 0.751, "400 K": 0.82, "500 K": 0.861, "600 K": 0.886}}, "dielectric_response": {"method": "Perturbation theory in r²SCAN+rVV10 by our DFT code, on a shifted 2×2×2 mesh, with the ions' part from the harmonic modes at Γ. One soft mode can dominate that part in a cell.", "known_error": "These weren't themselves checked against measurements. In 356 oxide cells both constants were a median 2% above those of a method in VASP, whose static constant erred by about 25% against measured oxides. That one was 1.6 to 1.8 times too high for five of nine films with much La or Zr, and only 0.4 to 0.6 of the four highest measured constants, those of Nb₂O₅, SrTa₂O₆, LaLuO₃ and a bismuth borate.", "electronic_dielectric_constant": 4.45, "static_dielectric_constant": 21.2, "mean_born_charges_e": {"O": -2.49, "Ta": 6.09, "Zr": 5.34}}, "run_times": ["r²SCAN+rVV10 relaxation, perturbation theory with a field and Allen–Feldman sums in our DFT code (104 atoms): 638 s on 16 vCPUs (AMD EPYC)."]}